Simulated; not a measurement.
{"formula": "Ba3MgSb2O9", "space_group": "P6_3/mmc", "property": "the electronic and static permittivities, Born charges and optical vibrations at Γ", "method": {"name": "the dielectric response, starting from the crystal as relaxed in revPBE", "program": "our DFT code", "run_in": "revPBE", "as_run": ["Our DFT code calculated the response to a field and the vibrations at Γ by perturbation theory in revPBE, for the relaxed crystal."], "by_quantity": ["birefringence: revPBE, of the electrons alone, at long wavelengths; in size", "refractive index: revPBE, of the electrons alone, at long wavelengths"], "in_general": "Perturbation theory gives the electronic permittivity and, except in most magnets, the Born charges. Where it can't take the ground state's functional, another stands in. Harmonic vibrations give the ions' part. Against measurements, r²SCAN's electronic permittivity was typically 5% off (HSE06's 2%), at worst 31% high or 66% low, and the top frequency 3%. Across 120 crystals, r²SCAN's static permittivity was typically 4% off below 20, and 21% above. Our DFT code gives the electrons' response and force constants. A repeat uses VASP. Our own scripts take slopes where runs give only forces or Berry phases, impose symmetry and sum rules, find the modes, and apply Gonze and Lee's formulas."}, "notes": ["Our DFT code calculated the response to a field and the vibrations at Γ by perturbation theory in revPBE, for the relaxed crystal."], "caution": "Some of these results are doubtful; see the notes after them.", "structure": {"cell": {"a": 5.966, "c": 14.766}, "sites": [["Ba", "2b", 0, 0, 0.25], ["Ba", "4f", "1/3", "2/3", 0.0873], ["Mg", "2a", 0, 0, 0], ["Sb", "4f", "1/3", "2/3", 0.6517], ["O", "6h", 0.5183, 0.0366, 0.25], ["O", "12k", 0.1697, 0.3394, 0.5839]], "relaxed_in": "revPBE", "starting_structure": "a measured one from the Crystallography Open Database"}, "values": {"electronic_permittivity": 3.96, "static_permittivity": 26.1, "refractive_index": 1.99, "birefringence": 0.044, "lowest_optical_vibration_at_Γ_in_cm⁻¹": -31, "highest_vibration_at_Γ_without_the_longitudinal_shift_in_cm⁻¹": 707, "highest_vibration_at_Γ_with_the_longitudinal_shift_in_cm⁻¹": 707}, "notes_on_the_results": {"notes": ["Electronic permittivity ε∞, with the ions held: 3.90 in the plane of a and b and 4.08 along c, with a mean of 3.96. Well below the gap and above the vibrations, the mean gives a refractive index of 1.990, and the birefringence is 0.044, with the higher index for a field along c.", "Born charges in e, as means over directions: Ba1 +2.73 (principal values +2.41, +2.88 and +2.88), Ba2 +2.85, Mg +2.67, Sb +3.88 (principal values +3.53, +3.53 and +4.58), O1 −2.03 (principal values −2.38, −2.05 and −1.66), O2 −2.13 (principal values −2.71, −1.85 and −1.83).", "Static permittivity, with the ions free and the cell held: 23.4 in the plane of a and b and 31.6 along c, with a mean of 26.1. Of the 22.2 that the ions add to the mean, 6.55 comes from the vibration at 75 cm⁻¹ (kinetic energy 50% Ba, 26% Sb and 23% O), 6.17 from that at 98 cm⁻¹ (61% Ba, 20% O and 17% Sb) and 3.93 from that at 87 cm⁻¹ (85% Ba). No mean frequency of the polar vibrations is given, since the lowest vibration came out imaginary.", "Optical vibrations at Γ, without the longitudinal shift, run from 31i to 707 cm⁻¹, and number 87. Other imaginary ones lie at 14i cm⁻¹. The lowest one's kinetic energy is 100% O, and the highest one's 94% O. With the field that a long polar wave brings, the polar vibrations reach 685 cm⁻¹ at most, so the highest frequency is still the 707 of one that isn't polar.", "The lowest frequency is too near zero to tell whether the crystal would distort, since for such a vibration a real one under 32 cm⁻¹ can't be told from an imaginary one.", "By site, the lowest vibration's kinetic energy is 78% O2 and 22% O1."], "on_the_method": {"caveats": ["No mean frequency of the polar vibrations is given, since the lowest vibration came out imaginary.", "Other imaginary ones lie at 14i cm⁻¹.", "The lowest frequency is too near zero to tell whether the crystal would distort, since for such a vibration a real one under 32 cm⁻¹ can't be told from an imaginary one."]}}, "run_times": {"this_calculation": ["Our DFT code, revPBE DFPT Γ-point phonons, permittivity and Born charges with their ground state (30 atoms, 50 k-points, 50-point k-mesh for the density and further k-points of its own for the field's response): 1.9 min on 16 vCPUs (Intel Xeon)."]}}